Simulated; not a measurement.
{"formula": "CaCo2Zn", "space_group": "R3m", "property": "magnetic ground state among collinear orders", "method": {"name": "r²SCAN", "program": "dft", "known_error": "On metals of V to Ni other than oxides and halides in our tests, it told rightly whether a magnet has a net moment or is an antiferromagnet in 82 of 96, made strong magnets' net moments 14% too large on average, and gave moments to 13 of 22 that have no magnetic order. Its competing phases and elements may have used any of our builds. Put on one zero, their energies agreed within 0.13 meV per atom in nine of ten, but about one magnetic run in fifty ended in another state."}, "notes": ["The moments are spins alone, and a site's is that within a sphere whose radius is about 0.4 of its atom's shortest bond.", "A label such as Co1 counts that element's sites, in the structure's order.", "Moments that are too large can reverse the polarisation's sign, as they do in iron.", "r²SCAN puts the magnetic metals Cr, Fe and Co too low in energy beside many of their compounds, so one that has been made can seem unstable, most of all where that element is among its competing phases.", "In our tests r²SCAN made most magnetic metals' net moments too large, a few by over half. A weak moment can be several times too large, and even a large one may not be real."], "caution": "Some of these results are doubtful; see the notes after them.", "values": {"magnetic_order": "ferromagnetic", "kind_of_order_is_decided_in_this_method": true, "net_moment_μB_per_formula_unit": 2.62, "magnetisation_T": 0.42, "site_moments_μB": {"Ca": -0.09, "Co1": 1.65, "Co2": 1.66, "Zn": -0.05}, "spin_polarisation_at_fermi_level_percent": -16, "list_of_orders": [{"order": "parallel spins", "energy_meV_per_magnetic_atom": 0}, {"order": "spins opposed in none of the Co1–Co2 pairs at 2.32 Å, none at 4.64 Å and all at 5.04 Å", "energy_meV_per_magnetic_atom": 7.5}, {"order": "spins opposed in 1/3 of the Co1–Co2 pairs at 2.32 Å, all at 4.64 Å and none at 5.04 Å", "energy_meV_per_magnetic_atom": 162}, {"order": "spins opposed in 1/3 of the Co1–Co2 pairs at 2.32 Å, all at 4.64 Å and all at 5.04 Å", "energy_meV_per_magnetic_atom": 163}]}, "structure": {"cell": {"a": 4.02, "c": 15.408}, "sites": [["Ca", "3a", 0, 0, 0], ["Co", "3a", 0, 0, 0.1928], ["Co", "3a", 0, 0, 0.5199], ["Zn", "3a", 0, 0, 0.805]], "relaxed_in": "r²SCAN", "starting_structure": "a calculated one from the Alexandria database"}, "ground_state": {"method": "r²SCAN", "program": "dft", "energy_above_hull_meV_per_atom": 110}, "notes_on_the_results": {"notes": ["By their coarse meshes of k-points, the list's energies can be several meV off.", "The polarisation is averaged over about 0.1 eV, and is negative since it favours the minority spin.", "This is the lowest state found from 11 collinear starts. The list's distances and energies, per Co, are from rougher runs with fewer k-points, on the structure relaxed from parallel spins. With the two compared states relaxed and with the full k-points, the best other state lies 4.4 meV per Co higher. The list leaves out further states, from +175 up."]}}